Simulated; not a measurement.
{"formula": "FrIrF6", "space_group": "C2/m", "property": "a calculation that gave no result", "of": {"calculation": "magnetocrystalline anisotropy", "settings": {"functional": "r2SCAN", "self-consistent": false}}, "method": {"name": "magnetocrystalline anisotropy, for the crystal as relaxed in r²SCAN", "program": "dft"}, "notes": ["The remaining notes are on the crystal's structure and ground state.", "Nearly all the compounds of Fr from which the hull is built are copies of like elements' compounds, so a missing competing phase is likelier than usual.", "The magnetic orders were compared without spin–orbit coupling, which is strong on Ir, and can change which is lowest.", "r²SCAN can choose the wrong magnetic order, or give one to a crystal that really has none."], "caution": "The crystal's structure or ground state is in some doubt; see the notes after the results.", "structure": {"cell": {"a": 10.388, "b": 5.666, "c": 6.453, "beta": 124.61}, "sites": [["Fr", "2a", 0, 0, 0], ["Ir", "2d", 0, 0.5, 0.5], ["F", "4i", 0.4113, 0, 0.6903], ["F", "8j", 0.1453, 0.2694, 0.7163]], "relaxed_in": "r²SCAN", "starting_structure": "a guess, made by putting other elements into another crystal's structure, with its cell estimated from like compounds, by learned potentials and a fit to DFT's volumes"}, "ground_state": {"method": "r²SCAN", "program": "dft", "energy_above_hull_meV_per_atom": 0, "magnetic_order": "antiferromagnetic"}, "notes_on_the_results": {"notes": ["The anisotropy is not settled, since second variation couldn't be solved, and self-consistent runs alone aren't made for an order of so low a symmetry. The finest k-mesh has 60 points, with a smearing of 0.05 eV.", "The remaining notes are on the crystal's structure and ground state.", "The crystal's relaxation began in space group R-3m with 8 atoms in the primitive cell, and didn't keep that symmetry.", "Without a U, the gap in r²SCAN of a compound with moments on an open d shell can be several times too narrow.", "By the formula's charges, its Ir has four 5d electrons, and in an octahedron spin–orbit coupling usually leaves such an ion with no moment (J = 0). So the real crystal may well have no moments on Ir, and no order of them. In our tests K₂OsBr₆ and Ba₂YIrO₆ kept their moments even with the coupling, though both are really non-magnetic (Warzanowski et al., doi:10.1103/PhysRevB.108.125120, 2023; and Hammerath et al., arXiv:1707.06027, 2017)."]}, "run_times": {"this_calculation": ["r²SCAN single point with force-theorem magnetic anisotropy, stopped by an error (16 atoms, 60 k-points, spin-polarised): 81 s on 16 vCPUs (Intel Xeon).", "r²SCAN single point (16 atoms, 60 k-points, spin-polarised): 31 s on 16 vCPUs (Intel Xeon).", "pymatgen, Ewald sums of magnetic dipoles: 1 s on 4 vCPUs (Intel Xeon).", "Together these used 30 vCPU-minutes."]}}